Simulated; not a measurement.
{"formula": "Cs2HgCl4", "space_group": "Pnma", "property": "the elastic constants, and the bulk, shear and Young's moduli", "method": {"name": "small strains, starting from the crystal as relaxed in BEEF-vdW", "program": "VASP 6.6.1", "run_in": "BEEF-vdW", "as_run": ["VASP strained the relaxed crystal, in BEEF-vdW."], "in_general": "The cell is strained slightly along each independent direction, its atoms are relaxed, and the elastic constants are read from the stresses, in the ground state's own method and magnetic order. The moduli are Hill's means for a dense polycrystal at 0 K. They say how a perfect crystal gives at first, and nothing of when it yields or breaks. Our DFT code, VASP or ABINIT gives the forces and stresses, and our own scripts fit the constants to them. Outside our DFT code they also relax the atoms, and they correct VASP's stress for its cutoff."}, "notes": ["VASP strained the relaxed crystal, in BEEF-vdW."], "caution": "Some of these results are doubtful; see the notes after them.", "values": {"bulk_modulus_in_GPa": null, "shear_modulus_in_GPa": null, "Young's_modulus_in_GPa": null}, "structure": {"cell": {"a": 10.228, "b": 7.863, "c": 13.884}, "sites": [["Cs", "4c", 0.0182, 0.25, 0.1763], ["Cs", "4c", 0.3795, 0.25, 0.9172], ["Hg", "4c", 0.2851, 0.25, 0.5781], ["Cl", "4c", 0.0307, 0.25, 0.9098], ["Cl", "4c", 0.1841, 0.25, 0.4068], ["Cl", "8d", 0.1744, 0.5103, 0.6524]], "relaxed_in": "BEEF-vdW", "starting_structure": "a calculated one from the Materials Project"}, "notes_on_the_results": {"notes": ["Stiffness: a strain of about 1% moves atoms by up to 0.74 Å, too far for the stresses to be taken as linear in it, so there are no reliable elastic constants. The crystal is very soft along that motion, or unstable. Atoms of the site Cl3 move furthest, one of them roughly along [1−11], under the strain ε₁ = +1%, ε₄ = +1.5% (x along a and y in the plane of a and b).", "A linear fit to the stresses all the same gives, in GPa, C₁₁ = 20.3, C₁₂ = 6.3, C₁₃ = 6.8, C₂₂ = 15.8, C₂₃ = 6.0, C₃₃ = 12.7, C₄₄ = 2.4, C₅₅ = 3.0, C₆₆ = 2.5 (atoms relaxed under strains of about 1%, x along a and y in the plane of a and b). Hill's mean of those gives a bulk modulus of 9.5 GPa and a shear modulus of 3.4 GPa. These numbers may be far off, and don't count as results."]}, "run_times": {"this_calculation": ["The learned potential PET-OMat, finite-difference Hessian to precondition DFT's relaxation, 6 runs (28 atoms): 13 to 14 s each on 4 vCPUs (AMD EPYC), summing to 83 s.", "VASP, BEEF-vdW relaxation in a fixed cell for the elastic constants, 6 runs (28 atoms, 24 k-points): from 18 min (4 steps) to 1.8 h (14 steps) on 32 vCPUs, summing to 5.4 h.", "Together these used 172 vCPU-hours."]}}